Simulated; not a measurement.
{"formula": "CdZnTe2", "space_group": "P-4m2", "property": "point defect", "of": {"defect": "Te vacancy"}, "method": {"name": "r²SCAN+rVV10 supercell at one k-point, searched from several starting structures in PBEsol, corrected for its size, and set against HSE06's band edges", "program": "VASP 6.6.1, with our DFT code for the band edges and the permittivity, and pydefect 0.10.1 for the correction", "known_error": "Seven anion vacancies' levels were 0.6 eV from measured ones on average; formation energies were 0.5 eV off for Schottky and Frenkel pairs, nearly all in halides, and a like calculation of neutral oxygen vacancies was 0.8 eV off."}, "notes": ["Charges from +2 to −4 were calculated, in a supercell of 48 atoms whose images lie 11.8 Å apart. There, at one mean-value k-point, away from Γ, VASP relaxed 20 defect structures with PBEsol, and then, with r²SCAN+rVV10, the best at each charge that the defect held. A relaxation stops, often at its first step in the second functional, once it is predicted to gain under 4 meV more in the first or 8 meV in the second, and that gain is counted. One that runs out of steps may have up to 50 meV left. The size correction (after Kumagai and Oba) uses a static permittivity of 10.4 to 10.6 by axis.", "The remaining notes are on the crystal's structure and ground state.", "The gap in r²SCAN+rVV10 is typically 20 to 30% too narrow, by our tests.", "With spin–orbit coupling a gap in r²SCAN+rVV10 is usually too narrow, so it needn't be nearer the real one than the gap without."], "caution": "Some of these results are doubtful; see the notes after them.", "structure": {"cell": {"a": 4.436, "c": 6.346}, "sites": [["Cd", "1a", 0, 0, 0], ["Zn", "1c", 0.5, 0.5, 0.5], ["Te", "2g", 0, 0.5, 0.2705]], "relaxed_in": "r²SCAN+rVV10", "starting_structure": "an ordered model of a disordered alloy, made by putting other elements into a structure from the Materials Project or the Crystallography Open Database and relaxing it with the learned potential PET-OMat"}, "values": {"host_band_gap_eV": 1.82, "stable_charges": [2, 0, -2], "transition_levels": [{"charges": "+2/0", "above_valence_band_eV": 0.56, "below_conduction_band_eV": 1.26}, {"charges": "0/-2", "above_valence_band_eV": 1.58, "below_conduction_band_eV": 0.23}], "formation_energy_with_fermi_level_at_valence_band_top_eV": {"+2": 0.51, "+1": 1.46, "0": 1.62, "-1": 3.44, "-2": 4.79, "-3": 7.37}, "formation_energy_with_fermi_level_in_mid_gap_eV": 1.62, "growth_for_these_energies": {"favours_the_defect": "most", "chemical_potentials_from_elements_at_0_K_eV": {"Te": -1.03}, "in_equilibrium_with": ["the phases into which the crystal would decompose, in its place", "elemental Cd", "solid ZnTe from the Materials Project"]}, "opposite_growth": {"chemical_potentials_from_elements_at_0_K_eV": {"Te": 0.0}, "in_equilibrium_with": ["the phases into which the crystal would decompose, in its place", "elemental Te"], "adds_to_formation_energy_eV": 1.03}, "capture_of_a_carrier": {"charge_before": 1, "captures": "hole", "zero_phonon_line_eV": 0.96, "relaxation_energy_eV": 1.25, "mean_phonon_energy_meV": 7, "huang_rhys_factor": 187.2, "classical_barrier_to_nonradiative_capture_eV": 0.02, "emission_peak_if_radiative_eV": null, "emission_width_at_300_K_eV": null}}, "ground_state": {"method": "r²SCAN+rVV10", "program": "our DFT code", "energy_above_hull_meV_per_atom": 12, "magnetic_order": "none"}, "notes_on_the_results": {"notes": ["Aligned by the mean electrostatic potential, HSE06's valence-band top lies 0.24 eV below r²SCAN+rVV10's, and its conduction-band bottom 0.21 eV above r²SCAN+rVV10's, whose gap is 1.37 eV with the supercell's settings. These values leave out spin–orbit coupling, which narrows the ground state's gap by 0.27 eV. Unless it is said below, a deep level stays put while those edges move, so its depth changes by that edge's shift.", "The level (+2/0) takes more than one electron at once (negative U), and there the charge +1 lies 0.40 eV higher. The level (0/−2) takes more than one electron at once (negative U), and there the charge −1 lies 0.23 eV higher.", "At a charge of +2, its 2 nearest Zn (at first 2.65 Å away) move about 0.7 Å outwards, and its 2 nearest Cd (at first 2.80 Å away) move about 0.6 Å outwards. At a charge of 0, its 2 nearest Zn (at first 2.65 Å away) move about 0.6 Å outwards, and its 2 nearest Cd (at first 2.80 Å away) move about 0.8 Å inwards. At a charge of −2, one Zn atom nearby moves 1.4 Å, and then has 1 Zn at 2.42 Å and 2 Te at 2.76 Å, while one other Zn atom moves 0.7 Å.", "These energies put the crystal 12 meV per atom above its competing phases of other formulas, which is within the functional's error, so it is taken as level with them, which narrows the chemical potentials' range or fixes them.", "At a charge of +1 the defect can capture a hole from the valence-band top, which frees 0.96 eV. The atoms then move, by 16.4 amu^½ Å in mass-weighted distance, and give 1.25 eV to phonons, which is more than that, so it gives off no light. Of that relaxation, 0.10 eV is the correction for the cell's size, mostly for the ions' polarisation beyond it. The motion and its forces are only those within the cell. By the forces that set off that motion, the phonons' mean energy is 7 meV, and so the Huang–Rhys factor is 187. The two states' parabolas cross 0.02 eV up, which is the classical barrier to capture without light. Any error in HSE06's gap passes into these energies. This capture is at the level (+2/+1), 0.96 eV above the valence-band top and 0.86 eV below the conduction-band bottom. That isn't among the levels above, since the state at a charge of +1 misses being stable by 0.40 eV where it comes nearest. In that state, with one unpaired electron and 59% of the atoms' spin on two Cd and two Te, its 2 nearest Zn (at first 2.65 Å away) move about 0.7 Å outwards, and its 2 nearest Cd (at first 2.80 Å away) move about 0.35 Å inwards. Stiff modes rule the phonons' mean energy, so the Huang–Rhys factor is a lower bound. In our tests in GaN, this method's emission peaks were 0.15 to 0.9 eV too low.", "That near the conduction-band bottom, and at so high a charge, (0/−2) may not lie in the gap at all, given the error of the correction for the cell's size.", "With the Fermi level at the valence-band top, the formation energy is 9.79 eV at a charge of −4. By these runs that charge is never stable, and in a larger cell the defect may not keep it.", "The size correction reaches 1.9 eV, so the energy at a charge of −3 is less sure. Only the nearest neighbours are listed, so longer bonds may be left out.", "The remaining notes are on the crystal's structure and ground state.", "Another structure of this formula, one from the Materials Project in space group I-42d, lies 8 meV per atom below the crystal."]}, "run_times": {"this_property": ["Our DFT code, r²SCAN single point, 2 runs (4 atoms): 5 s (72 k-points) and 7 s (294 k-points) on 4 vCPUs (AMD EPYC).", "Our DFT code, r²SCAN single point with band energies, 3 runs (4 atoms): from 4 s (72 k-points, bands at 13 k-points) to 10 s (72 k-points, bands at 66 k-points) on 4 vCPUs (AMD EPYC), summing to 18 s.", "Our DFT code, HSE06 single point with band energies (4 atoms, 108 k-points, bands at 2 k-points): 22 s on 16 vCPUs (Intel Xeon).", "Our DFT code, r²SCAN DFPT Γ-point phonons, permittivity and Born charges with their ground state (4 atoms, 245 k-points, 700-point k-mesh for the density and further k-points of its own for the field's response): 1.8 min on 4 vCPUs (Intel Xeon Platinum 8375C).", "pydefect, finite-size charge corrections, 24 runs: 2 to 3 s each on 4 vCPUs (AMD EPYC), summing to 51 s.", "Its runs, timed or not, include those on the perfect crystal, and any on an element, but not those behind its hull of competing phases."]}}